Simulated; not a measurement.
{"formula": "ScMgZrTi", "space_group": "P4mm", "property": "a calculation that gave no result", "of": {"calculation": "magnetocrystalline anisotropy", "settings": {"functional": "r2SCAN", "self-consistent": false}}, "method": {"name": "magnetocrystalline anisotropy, for the crystal as relaxed in r²SCAN", "program": "dft"}, "caution": "The crystal's structure or ground state is in some doubt; see the notes after the results.", "structure": {"cell": {"a": 3.067, "c": 9.315}, "sites": [["Sc", "1a", 0, 0, 0], ["Mg", "1b", 0.5, 0.5, 0.2712], ["Zr", "1a", 0, 0, 0.542], ["Ti", "1b", 0.5, 0.5, 0.7638]], "relaxed_in": "r²SCAN", "starting_structure": "a calculated one from the Alexandria database"}, "ground_state": {"method": "r²SCAN", "program": "dft", "energy_above_hull_meV_per_atom": 66, "magnetic_order": "antiferromagnetic", "kind_of_order_is_decided_in_this_method": false}, "notes_on_the_results": {"notes": ["The anisotropy is not settled, since the spins' response to spin–orbit coupling could not be solved.", "The remaining notes are on the crystal's structure and ground state.", "The magnetic order is undecided, since the lowest states are too close to rank with confidence. DFT often gives a metal weak moments that the real one lacks, so this one's may not be real."]}, "run_times": {"this_calculation": ["r²SCAN single point with force-theorem magnetic anisotropy, stopped by an error (8 atoms, 242 k-points, spin-polarised): 26 s on 16 vCPUs (AMD EPYC)."]}}